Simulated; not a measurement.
{"formula": "CrZn5", "space_group": "Cmmm", "property": "magnetic ground state among collinear orders", "method": {"name": "r²SCAN", "program": "dft", "known_error": "On metals of V to Ni other than oxides and halides in our tests, it told rightly whether a magnet has a net moment or is an antiferromagnet in 82 of 96, made strong magnets' net moments 14% too large on average, and gave moments to 13 of 22 that have no magnetic order. Its competing phases and elements may have used any of our builds. Put on one zero, their energies agreed within 0.13 meV per atom in nine of ten, but about one magnetic run in fifty ended in another state."}, "notes": ["The moments are spins alone, and a site's is that within a sphere whose radius is about 0.4 of its atom's shortest bond.", "r²SCAN puts the magnetic metals Cr, Fe and Co too low in energy beside many of their compounds, so one that has been made can seem unstable, most of all where that element is among its competing phases.", "Plain r²SCAN's moments in the antiferromagnetic metals that we tested were about right where the measured ones are large, but 1 to 2 μB too high where those are about 2 μB or less. Plain r²SCAN also gives moments, small or large, to many metals that have no magnetic order."], "caution": "Some of these results are doubtful; see the notes after them.", "values": {"magnetic_order": "antiferromagnetic", "kind_of_order_is_decided_in_this_method": true, "net_moment_μB_per_formula_unit": 0.0, "site_moments_μB": {"Cr": [3.37, -3.37]}, "list_of_orders": [{"order": "spins opposed in none of the Cr–Cr pairs at 3.87 Å, all at 3.88 Å and all at 6.00 Å", "energy_meV_per_magnetic_atom": -49}, {"order": "the ground state's order (spins opposed in all of the Cr–Cr pairs at 3.87 Å, none at 3.88 Å and half at 6.00 Å)", "energy_meV_per_magnetic_atom": -45}, {"order": "spins opposed in none of the Cr–Cr pairs at 3.87 Å, all at 3.88 Å and none at 6.00 Å", "energy_meV_per_magnetic_atom": -4.0}, {"order": "parallel spins", "energy_meV_per_magnetic_atom": 0}]}, "structure": {"cell": {"a": 3.792, "b": 11.47, "c": 3.911}, "sites": [["Cr", "2a", 0, 0, 0], ["Zn", "2c", 0.5, 0, 0.5], ["Zn", "4i", 0, 0.3291, 0], ["Zn", "4j", 0, 0.1638, 0.5]], "relaxed_in": "r²SCAN", "starting_structure": "a calculated one from the Alexandria database"}, "ground_state": {"method": "r²SCAN", "program": "dft", "energy_above_hull_meV_per_atom": 53}, "notes_on_the_results": {"notes": ["By their coarse meshes of k-points, the list's energies can be several meV off.", "Spins are opposed in all of the Cr–Cr pairs at 3.79 Å and in none at 3.91 Å. The spins form alternating (110) layers, 3.6 Å apart.", "This is the lowest state found from six collinear starts. The list's distances and energies, per Cr, are from rougher runs with fewer k-points, on the structure relaxed from parallel spins. With the two compared states relaxed and with the full k-points, this state lies 57 meV per Cr below parallel spins. The order that is lowest in the list was relaxed too, and ended clearly higher. The list leaves out further states, from +73 up.", "By our own fit to the orders' energies, the couplings compete. So a non-collinear order, which this search leaves out, may be lower.", "In its magnetic order, a distortion strains the crystal by up to 0.9% and shifts atoms by up to 0.01 Å, which is averaged out in the structure that is given."]}}